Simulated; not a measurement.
{"formula": "Fe2SiP", "space_group": "Pmc2_1", "property": "relaxed structure and formation energy", "method": {"name": "r²SCAN", "program": "dft", "known_error": "On magnetic metals in our tests, it missed measured formation enthalpies by 0.08 eV per atom and volumes by 2% on average. Its competing phases and elements may have used any of our builds. Put on one zero, their energies agreed within 0.13 meV per atom in nine of ten, but about one magnetic run in fifty ended in another state."}, "notes": ["A learned potential took the relaxation's first steps, and DFT finished it. No distortion of lower symmetry was looked for, except any that an order of spins or orbitals brings, so the crystal may be unstable against one.", "The hull is built from a list of measured and predicted phases of these elements, in the same method. Most of those were relaxed by a learned potential and then loosely by DFT, which in a few left the potential's cell as it was.", "In our tests the cohesive energies of 22 transition metals missed by 0.4 eV per atom on average, and a compound carries its elements' errors in proportion.", "The states at the Fermi level are averaged over about 0.1 eV.", "A label such as Fe1 counts that element's sites, in the structure's order.", "Our list of phases has no other structure of this formula, so none was compared.", "The relaxed crystal is itself among the listed phases, one from the Materials Project.", "r²SCAN puts the magnetic metals Cr, Fe and Co too low in energy beside many of their compounds, so one that has been made can seem unstable, most of all where that element is among its competing phases. In our tests, the formation energies of CoSb, Co₂P, Zr₂Co, HfCo₂, FeGe, FeSi and Cr₃Si lay about 0.1 to 0.2 eV per atom above measured ones, but those of Pt's alloys with Cr or Fe (CrPt₃, FePt, FePt₃ and Fe₃Pt) lay about as far below.", "r²SCAN can give a metal moments that are too large, or that the real one lacks, and can choose the wrong order."], "values": {"formation_energy_eV_per_atom": -0.308, "energy_above_hull_meV_per_atom": 55, "cohesive_energy_eV_per_atom": 4.65, "band_gap_eV": 0.0, "states_at_fermi_level_per_eV_per_atom": 0.42, "unenhanced_sommerfeld_coefficient_mJ_per_K2_per_mol_of_atoms": 1.0, "density_g_per_cm3": 6.08, "volume_Å3_per_atom": 11.65, "magnetic_order": "antiferromagnetic", "kind_of_order_is_decided_in_this_method": true, "net_moment_μB_per_formula_unit": 0.0, "dimensions_of_bonding": 3, "is_polar": true, "nearest_neighbours_Å": {"Fe–P": 2.22, "Fe–Si": 2.3}, "neighbours": {"Fe1": "4 P (2 at 2.29 and 2 at 2.37 Å), 2 Si at 2.30 and 2.35 Å and 4 Fe (2 at 2.68 and 2 at 2.70 Å)", "Fe2": "2 P at 2.22 and 2.38 Å, 4 Si (2 at 2.30 and 2 at 2.35 Å) and 4 Fe (2 at 2.70 and 2 at 2.71 Å)", "Si": "6 Fe (3 at 2.30 and 3 at 2.35 Å) and 2 P at 2.58 Å", "P": "6 Fe at 2.22 to 2.38 Å and 2 Si at 2.58 Å"}, "shortest_distances_of_other_pairs_Å": {"Si–Si": 3.09}, "lowest_mixture_of_other_formulas": [{"formula": "FeP", "space_group": "Pnma", "share_of_atoms": 0.5, "formation_energy_eV_per_atom": -0.45, "structure_is_from": "the Materials Project"}, {"formula": "FeSi", "space_group": "P2_13", "share_of_atoms": 0.5, "formation_energy_eV_per_atom": -0.276, "structure_is_from": "the Materials Project"}], "energy_above_that_mixture_meV_per_atom": 55}, "structure": {"cell": {"a": 3.092, "b": 5.769, "c": 5.225}, "sites": [["Fe", "2a", 0, 0.053, 0], ["Fe", "2b", 0.5, 0.4363, 0.01], ["Si", "2a", 0, 0.3225, 0.3242], ["P", "2b", 0.5, 0.1849, 0.6882]], "relaxed_in": "r²SCAN", "before_relaxation": {"source": "a calculated one from the Materials Project", "space_group": "Pmc2_1", "cell": {"a": 2.954, "b": 5.898, "c": 5.259}, "sites": [["Fe", "2a", 0, 0.0482, 0], ["Fe", "2b", 0.5, 0.4425, 0.0035], ["Si", "2a", 0, 0.3129, 0.3156], ["P", "2b", 0.5, 0.1894, 0.6865]]}}, "notes_on_the_results": {"notes": ["Through its 4 P, Fe1 shares edges with 4 Fe, and corners with 12 Fe (Fe–P–Fe 72 to 136°). Through its 2 P, Fe2 shares corners with 10 Fe (Fe–P–Fe 72 to 136°). That count leaves out Si.", "The formation energy is relative to ferromagnetic bcc Fe, diamond Si and black P (measured enthalpies usually start from red P or else from white P, which lies higher)."]}, "run_times": {"relaxation_and_ground_state": ["The learned potential PET-OMat, first guess at the structure, which DFT may not use (8 atoms): 7 s on 4 vCPUs (AMD EPYC).", "r²SCAN single point, 8 runs (8 atoms): from 9 s (108 k-points, spin-polarised) to 27 s (450 k-points, spin-polarised, light settings) on 4 vCPUs (AMD EPYC), summing to 2.5 min.", "r²SCAN single point, 27 runs (spin-polarised): from 8 s (8 atoms, 450 k-points, light settings) to 23 s (8 atoms, 924 k-points) on 16 vCPUs (AMD EPYC), summing to 7.3 min.", "r²SCAN relaxation, 11 runs: from 8 s (8 atoms, 440 k-points, 2 steps) to 83 s (16 atoms, 192 k-points, spin-polarised, 12 steps) on 16 vCPUs (AMD EPYC), summing to 5.0 min.", "r²SCAN single point with band energies (16 atoms, 462 k-points, bands at 227 k-points, spin-polarised): 68 s on 16 vCPUs (AMD EPYC).", "Together these used 3.8 vCPU-hours."]}}